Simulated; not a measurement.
{"formula": "YPd5Si2", "space_group": "Immm", "property": "Bader charges", "method": {"name": "r²SCAN, with Bader's analysis of the density", "program": "our DFT code", "known_error": "In our tests on over 100 crystals, our DFT code's and VASP's mean charges of an element differed by 0.01 e in the median, and by about 0.3 e at most, in perchlorates, where our DFT code's match a calculation with all the electrons."}, "notes": ["Sites are numbered by element in the order of the structure's list, and are given only where an element's atoms differ by 0.05 e or more.", "A Bader charge is not an oxidation state: in a salt it's usually smaller, and in an alloy it also counts how the atoms share the space.", "Our own script averages the atoms' charges, and gives any maximum of the density on a bond between two like atoms of a non-metal or metalloid to those atoms.", "Electrons between the atoms, as in an electride, count as an atom's unless the density has a maximum there."], "structure": {"cell": {"a": 3.838, "b": 7.011, "c": 9.702}, "sites": [["Y", "2a", 0, 0, 0], ["Pd", "2d", 0.5, 0, 0.5], ["Pd", "8l", 0, 0.1982, 0.3503], ["Si", "4j", 0.5, 0, 0.2545]], "relaxed_in": "r²SCAN", "starting_structure": "a calculated one from the Alexandria database"}, "values": {"mean_charges_e": {"Y": 1.82, "Pd": -0.62, "Si": 0.63}, "charges_of_unlike_sites_e": {"Pd1": -0.48, "Pd2": -0.65}, "mean_basin_volumes_Å3": {"Y": 15.7, "Pd": 18.1, "Si": 12.2}}, "ground_state": {"method": "r²SCAN", "program": "our DFT code", "energy_above_hull_meV_per_atom": 65, "magnetic_order": "none"}, "run_times": {"this_property": ["Our DFT code, r²SCAN single point with Bader charges (8 atoms, 675 k-points): 38 s on 4 vCPUs (AMD EPYC)."]}}